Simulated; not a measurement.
{"formula": "Pd3SbO8", "space_group": "R-3m", "property": "magnetic moments under pressure", "method": {"name": "r²SCAN, from cells of slightly less and more volume with the shape and atoms relaxed, at 0 K", "program": "dft", "known_error": "In our tests of r²SCAN on three strongly magnetic metals, the net moment's fall with pressure was within 12% of the measured one in two of them, but three times too small in YFe₂, and in 29 crystals whose d ln m/d ln V was 1 or more, another meta-GGA found no magnetic order in half, and typically differed by a factor of two in the rest."}, "notes": ["The values leave out spin–orbit coupling.", "The remaining notes are on the crystal's structure and ground state.", "Without a U, r²SCAN can turn an insulating oxide or halide with moments into a metal.", "r²SCAN can give a metal moments that are too large, or that the real one lacks, and can choose the wrong order."], "caution": "Some of these results are doubtful; see the notes after them.", "structure": {"cell": {"a": 6.105, "c": 15.142}, "sites": [["Pd", "9d", 0.5, 0, 0.5], ["Sb", "3a", 0, 0, 0], ["O", "6c", 0, 0, 0.2293], ["O", "18h", 0.146, 0.854, 0.0856]], "relaxed_in": "r²SCAN", "starting_structure": "a calculated one, made by putting other elements into a structure from the Materials Project or the Crystallography Open Database and relaxing it with the learned potential PET-OMat"}, "values": {"log_moment_slope_with_log_volume": 1.09, "hydrostatic_bulk_modulus_GPa": 89.2}, "ground_state": {"method": "r²SCAN", "program": "dft", "energy_above_hull_meV_per_atom": 109, "magnetic_order": "ferromagnetic", "kind_of_order_is_decided_in_this_method": false}, "notes_on_the_results": {"notes": ["With 2% less and more volume (steps of 0.02 in ln V), and the shape and atoms relaxed, in the same magnetic order, the pressure changes by +1.83 and −1.74 GPa, which is a bulk modulus of 89.2 GPa. Each 1% of volume changes a by 0.39% and c by 0.23%.", "The integral of the spin density's size, which is 0.08 μB per atom, changes by −2.06% when squeezed and by +2.30% when stretched, so d ln m/d ln V is 1.09. The net moment changes by −0.014 and +0.016 μB per formula unit.", "Its elastic constants didn't settle whether the structure is mechanically stable, and these results are for it with its symmetry kept.", "The remaining notes are on the crystal's structure and ground state.", "The magnetic order is undecided, since the lowest states are too close to rank with confidence.", "The ground state's Fermi level lies about 0.6 eV above a gap of about 1.2 eV, with 1 electron between them for every 12 atoms."]}, "run_times": {"this_property": ["r²SCAN relaxation in a fixed cell, 5 runs (12 atoms, 8×8×8 k-mesh, spin-polarised): from 16 s (1 step) to 28 s (4 steps) on 16 vCPUs (AMD EPYC), summing to 1.8 min."]}}